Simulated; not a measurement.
{"formula": "BaClF", "space_group": "P4/nmm", "property": "sound speeds, the Debye temperature, and rough estimates of the thermal conductivity", "method": {"name": "Christoffel's equation for sound, starting from the crystal as relaxed in PBE+D3", "program": "dft", "run_in": "PBE+D3", "by_quantity": ["Debye temperature, longitudinal speed of sound, transverse speed of sound: PBE+D3, from the elastic constants"], "in_general": "The elastic constants, from strained cells in the ground state's own method, give the speeds and the Debye temperature. Cahill's model gives the conductivity of a glass, and Slack's formula a rough one for the crystal, with no scattering calculated and the anharmonicity guessed from Poisson's ratio. In our test on 51 measured crystals, with r²SCAN's elastic constants, Slack's was typically off by a factor of 2.6, either way. The ground state's own program gives the stresses. Our own scripts fit the elastic constants to them, and apply the published formulas."}, "values": {"longitudinal_sound_speed_of_a_polycrystal_in_km/s": 3.94, "shear_sound_speed_of_a_polycrystal_in_km/s": 2.08, "Debye_mean_of_the_sound_speeds_in_km/s": 2.32, "highest_sound_speed_in_any_direction_in_km/s": 3.99, "lowest_sound_speed_in_any_direction_in_km/s": 1.91, "acoustic_impedance_of_a_polycrystal_in_MRayl": 18.0, "Debye_temperature_from_the_elastic_constants_in_K": 242, "least_lattice_thermal_conductivity_at_300_K_by_Cahill's_model_in_W/(m_K)": 0.53, "lattice_thermal_conductivity_at_300_K_by_Slack's_formula_in_W/(m_K)": 2.4}, "structure": {"origin_choice": 2, "cell": {"a": 4.385, "c": 7.255}, "sites": [["Ba", "2c", 0.25, 0.25, 0.206], ["Cl", "2c", 0.25, 0.25, 0.6459], ["F", "2a", 0.75, 0.25, 0]], "relaxed_in": "PBE+D3", "starting_structure": "a measured one from the Crystallography Open Database"}, "notes_on_the_results": {"notes": ["Sound, from the elastic constants by the DFT code's PBE+D3: in a polycrystal 3.94 km/s lengthwise and 2.08 in shear, from a bulk modulus of 44.7 GPa, a shear modulus of 19.7 GPa and a density of 4.57 g/cm³. Its acoustic impedance is 18.0 MRayl.", "The three waves' speeds in km/s are 3.99, 2.25 and 2.06 along a; 3.78, 2.06 and 2.06 along c. Over all directions they range from 1.91 to 3.99.", "Debye temperature: 242 K, from a mean speed of 2.32 km/s, which is over the single crystal's directions and weights the slowest waves most.", "Cahill's model gives 0.53 W/(m K) at 300 K for the conductivity that its lattice would have as a glass, which is roughly the least that it could have.", "Slack's formula gives 2.4 W/(m K) at 300 K, for 6 atoms in the primitive cell and a Grüneisen parameter of 1.82, which is only guessed from Poisson's ratio, 0.31. No scattering of phonons was calculated."]}, "run_times": {"this_calculation": ["PBE+D3 relaxation in a fixed cell for the elastic constants, 5 runs (6 atoms, 128 k-points): from 2 s (1 step) to 19 s (4 steps) on 4 vCPUs (Intel Xeon), summing to 65 s."]}}